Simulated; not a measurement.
{"formula": "SrMg4Ag", "space_group": "Pmma", "property": "relaxed structure and formation energy", "method": {"name": "r²SCAN", "program": "dft", "known_error": "On alloys and other crystals with few anions or none in our tests, it missed measured formation enthalpies by 0.05 eV per atom and volumes by 1.5% on average. Its competing phases and elements may have used any of our builds. Put on one zero, their energies agreed within 0.13 meV per atom in nine of ten, but about one magnetic run in fifty ended in another state."}, "notes": ["A learned potential took the relaxation's first steps, and DFT finished it. No distortion of lower symmetry was looked for, except any that an order of spins or orbitals brings, so the crystal may be unstable against one.", "The hull is built from a list of measured and predicted phases of these elements, in the same method. Most of those were relaxed by a learned potential and then loosely by DFT, which in a few left the potential's cell as it was.", "In our tests the cohesive energies of 22 transition metals missed by 0.4 eV per atom on average, and a compound carries its elements' errors in proportion.", "The states at the Fermi level are averaged over about 0.1 eV.", "A label such as Mg1 counts that element's sites, in the structure's order.", "The formation energy is relative to fcc Sr (ferromagnetic in r²SCAN, unlike the real metal; the moments lower that metal by about 8 meV per Sr atom), hcp Mg and fcc Ag.", "Our list of phases has no other structure of this formula, so none was compared."], "structure": {"cell": {"a": 8.881, "b": 4.45, "c": 7.905}, "sites": [["Sr", "2e", 0.25, 0, 0.3982], ["Mg", "2a", 0, 0, 0], ["Mg", "2f", 0.25, 0.5, 0.0439], ["Mg", "4j", 0.0623, 0.5, 0.7071], ["Ag", "2e", 0.25, 0, 0.8041]], "relaxed_in": "r²SCAN", "before_relaxation": {"source": "a calculated one from the Alexandria database", "space_group": "Pmma", "cell": {"a": 8.93, "b": 4.512, "c": 7.832}, "sites": [["Sr", "2e", 0.25, 0, 0.3964], ["Mg", "2a", 0, 0, 0], ["Mg", "2f", 0.25, 0.5, 0.0473], ["Mg", "4j", 0.0594, 0.5, 0.7062], ["Ag", "2e", 0.25, 0, 0.8044]]}}, "values": {"formation_energy_eV_per_atom": -0.133, "energy_above_hull_meV_per_atom": 17, "cohesive_energy_eV_per_atom": 2.05, "band_gap_eV": 0.0, "states_at_fermi_level_per_eV_per_atom": 0.48, "unenhanced_sommerfeld_coefficient_mJ_per_K2_per_mol_of_atoms": 1.12, "density_g_per_cm3": 3.11, "volume_Å3_per_atom": 26.04, "magnetic_order": "none", "dimensions_of_bonding": 3, "is_polar": false, "nearest_neighbours_Å": {"Mg–Ag": 2.71, "Sr–Ag": 3.21}, "neighbours": {"Sr": "1 Ag at 3.21 Å and 12 Mg at 3.58 to 3.85 Å", "Mg1": "2 Ag at 2.71 Å (180° apart), 8 Mg (4 at 3.16 and 4 at 3.26 Å) and 2 Sr at 3.85 Å [cuboctahedron]", "Mg2": "2 Ag at 2.92 Å, 8 Mg (2 at 3.14, 4 at 3.16 and 2 at 3.40 Å) and 2 Sr at 3.58 Å [distorted cuboctahedron]", "Mg3": "2 Ag at 2.88 Å, 6 Mg at 3.14 to 3.46 Å and 4 Sr (2 at 3.65 and 2 at 3.70 Å)", "Ag": "8 Mg (2 at 2.71, 4 at 2.88 and 2 at 2.92 Å) and 1 Sr at 3.21 Å"}, "lowest_mixture_of_other_formulas": [{"formula": "SrMg4Ag2", "space_group": "P4_2/mnm", "share_of_atoms": 0.564, "formation_energy_eV_per_atom": -0.2, "structure_is_from": "Alexandria"}, {"formula": "Sr6Mg23", "space_group": "Fm-3m", "share_of_atoms": 0.403, "formation_energy_eV_per_atom": -0.082, "structure_is_from": "the Materials Project"}, {"formula": "SrMg9Ag2", "space_group": "I4_1/amd", "share_of_atoms": 0.033, "formation_energy_eV_per_atom": -0.124, "structure_is_from": "Alexandria"}], "energy_above_that_mixture_meV_per_atom": 17}, "notes_on_the_results": {"notes": ["The relaxed crystal is itself among the listed phases, one from Alexandria.", "No moments survive from a start with parallel spins."]}, "run_times": {"relaxation_and_ground_state": ["The learned potential PET-MAD, first guess at the structure, which DFT may not use (12 atoms): 12 s on 4 vCPUs (AMD EPYC).", "r²SCAN single point, 3 runs (12 atoms): from 11 s (108 k-points, light settings) to 21 s (108 k-points, spin-polarised, light settings) on 4 vCPUs (AMD EPYC), summing to 45 s.", "r²SCAN single point (12 atoms, 320 k-points): 13 s on 16 vCPUs (AMD EPYC).", "r²SCAN relaxation, 2 runs (12 atoms): 15 s (144 k-points, 5 steps) and 18 s (320 k-points, 4 steps) on 16 vCPUs (AMD EPYC).", "r²SCAN single point with band energies (12 atoms, 160 k-points, bands at 156 k-points): 13 s on 16 vCPUs (AMD EPYC).", "Together these used 20 vCPU-minutes."]}}